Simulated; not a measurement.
{"formula": "Tl2MnBr4", "space_group": "P2_1/m", "property": "Bader charges", "method": {"name": "r²SCAN+U+rVV10 (U = 1.7 eV on Mn), with Bader's analysis of the density", "program": "our DFT code", "known_error": "In our tests on over 100 crystals, our DFT code's and VASP's mean charges of an element differed by 0.01 e in the median, and by about 0.3 e at most, in perchlorates, where our DFT code's match a calculation with all the electrons."}, "notes": ["A Bader charge is not an oxidation state: in a salt it's usually smaller, and in an alloy it also counts how the atoms share the space.", "Our own script averages the atoms' charges, and gives any maximum of the density on a bond between two like atoms of a non-metal or metalloid to those atoms.", "The values leave out spin–orbit coupling.", "The remaining notes are on the crystal's structure and ground state.", "In our tests on five chlorides and bromides, the gap in r²SCAN with a U was up to 1.5 eV too narrow.", "With spin–orbit coupling a gap in r²SCAN+U+rVV10 is usually too narrow, so it needn't be nearer the real one than the gap without.", "r²SCAN+U+rVV10 can choose the wrong magnetic order, or give one to a crystal that really has none."], "values": {"mean_charges_e": {"Tl": 0.71, "Mn": 1.28, "Br": -0.67}, "mean_basin_volumes_Å3": {"Tl": 32.0, "Mn": 14.3, "Br": 38.0}}, "structure": {"cell": {"a": 7.15, "b": 7.352, "c": 9.288, "beta": 109.24}, "sites": [["Tl", "2e", 0.2055, 0.25, 0.0438], ["Tl", "2e", 0.272, 0.25, 0.575], ["Mn", "2e", 0.7845, 0.25, 0.2081], ["Br", "2e", 0.5687, 0.25, 0.3696], ["Br", "2e", 0.6047, 0.25, 0.9272], ["Br", "4f", -0.0247, 0.0092, 0.7237]], "relaxed_in": "r²SCAN+U+rVV10 (U = 1.7 eV on Mn)", "starting_structure": "a calculated one from the Alexandria database"}, "ground_state": {"method": "r²SCAN+U+rVV10", "program": "our DFT code", "energy_above_hull_meV_per_atom": 49, "magnetic_order": "antiferromagnetic"}, "run_times": {"this_property": ["Our DFT code, r²SCAN+U+rVV10 single point with Bader charges (14 atoms, 90 k-points, spin-polarised): 1.8 min on 16 vCPUs (Intel Xeon)."]}}